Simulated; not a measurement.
{"formula": "BaSr2S3", "space_group": "Immm", "property": "phonon spectrum", "method": {"name": "harmonic phonons by finite displacements in r²SCAN+rVV10", "program": "The DFT code for the forces and phonopy 4.13 for the interpolation, with our own scripts for the force constants and sums", "known_error": "In our tests of r²SCAN on insulators without moments, the highest optical frequency at Γ, without any longitudinal shift, was typically 1.3% from the measured one (91 crystals) and the entropy at 298 K 1.2% (62), with nine in ten within about 6 and 4%, but one soft polar mode was 30% too low."}, "notes": ["The force constants are from frozen waves at 12 distinct wavevectors, on a superlattice that is at least 15 Å across.", "The LO–TO splitting is from Born charges and ε∞ found by perturbation theory with r²SCAN.", "The optical frequencies at Γ are without the shift of the longitudinal modes.", "The sums over the modes are given whether or not the crystal survives to each temperature, and leave out anharmonicity and thermal expansion.", "An instability between the calculated wavevectors could be missed, as could a weak one to a uniform strain.", "The Debye temperature is that of a Debye spectrum with the same mean frequency, and can lie far from the usual one, which rests on the sound waves.", "The dispersion's lines are in the reciprocal axes of the conventional cell, and run from Γ up to the wave that doubles the primitive cell. A point with * is interpolated, which is least sure for the lowest branches, and can make a real mode imaginary. At ζ = 0 the longitudinal modes have their shift for that direction.", "Wavevectors q are in the reciprocal axes of the conventional cell.", "The remaining notes are on the crystal's structure and ground state.", "The gap in r²SCAN+rVV10 is typically 20 to 30% too narrow, by our tests."], "caution": "The crystal's structure or ground state is in some doubt; see the notes after the results.", "values": {"has_imaginary_modes": false, "highest_frequency_cm-1": 284, "optical_frequencies_at_gamma_cm-1": [87, 101, 102, 111, 124, 143, 156, 158, 175, 188, 190, 200, 217, 222, 227], "highest_longitudinal_frequency_at_gamma_cm-1": 284, "frequencies_at_zone_boundary_cm-1": {"q = (0, 0, 1)": [55, 66, 67, 75, 80, 84, 112, 115, 123, 158, 159, 185, 187, 195, 196, 224, 251, 271], "q = (0, 1/2, 1/2)": [61, 67, 75, 85, 95, 97, 120, 123, 161, 163, 168, 181, 193, 198, 198, 238, 241, 266], "q = (1/2, 0, 1/2)": [69, 75, 87, 88, 92, 102, 122, 133, 142, 168, 171, 172, 187, 201, 209, 218, 226, 239], "q = (1/2, 1/2, 0)": [85, 87, 97, 102, 107, 115, 125, 139, 165, 166, 173, 175, 201, 201, 205, 222, 224, 252]}, "dispersion_cm-1": {"(ζ, 0, 0)": {"ζ = 0": [0, 0, 0, 89, 101, 102, 111, 124, 143, 156, 168, 175, 188, 200, 217, 222, 227, 282], "ζ = 1/4*": [43, 62, 84, 93, 103, 103, 111, 116, 129, 163, 174, 182, 185, 209, 211, 214, 222, 271], "ζ = 1/2": [69, 80, 85, 88, 92, 99, 123, 132, 144, 168, 171, 172, 189, 201, 208, 218, 221, 242], "ζ = 3/4*": [56, 64, 64, 69, 94, 114, 118, 129, 131, 165, 175, 181, 182, 195, 214, 224, 235, 239], "ζ = 1": [55, 66, 67, 75, 80, 84, 112, 115, 123, 158, 159, 185, 187, 195, 196, 224, 251, 271]}, "(0, ζ, 0)": {"ζ = 0": [0, 0, 0, 87, 101, 102, 111, 124, 143, 158, 175, 188, 190, 200, 200, 217, 227, 284], "ζ = 1/4*": [31, 31, 69, 87, 100, 100, 104, 139, 150, 160, 176, 184, 191, 197, 199, 225, 234, 276], "ζ = 1/2": [54, 55, 85, 90, 93, 96, 116, 142, 151, 161, 168, 186, 191, 193, 198, 239, 240, 266], "ζ = 3/4*": [66, 67, 77, 80, 84, 84, 122, 127, 130, 160, 160, 185, 187, 195, 196, 225, 251, 272], "ζ = 1": [55, 66, 67, 75, 80, 84, 112, 115, 123, 158, 159, 185, 187, 195, 196, 224, 251, 271]}, "(0, 0, ζ)": {"ζ = 0": [0, 0, 0, 87, 101, 102, 111, 125, 143, 156, 158, 188, 190, 200, 211, 222, 227, 284], "ζ = 1/4*": [16, 23, 31, 86, 96, 101, 115, 116, 145, 156, 158, 188, 190, 199, 208, 223, 230, 282], "ζ = 1/2": [31, 43, 60, 81, 86, 98, 101, 119, 142, 157, 158, 187, 192, 199, 199, 223, 238, 278], "ζ = 3/4*": [45, 60, 75, 78, 78, 91, 94, 122, 131, 158, 158, 185, 191, 194, 197, 223, 247, 274], "ζ = 1": [55, 66, 67, 75, 80, 84, 112, 115, 123, 158, 159, 185, 187, 195, 196, 224, 251, 271]}}, "density_of_states": {"bin_width_cm-1": 20, "percent_of_modes": [0, 1, 3, 8, 16, 9, 9, 5, 12, 12, 10, 9, 3, 3, 0]}, "mean_frequency_cm-1": 151, "mean_frequency_by_element_cm-1": {"Ba": 97, "Sr": 116, "S": 193}, "debye_temperature_of_the_mean_frequency_K": 290, "widest_gap_cm-1": 0, "zero_point_energy_meV_per_atom": 28.2, "vibrational_free_energy_meV_per_atom": {"50 K": 28, "100 K": 23, "200 K": 3, "298 K": -29, "600 K": -170, "1000 K": -416}, "vibrational_entropy_J_per_K_mol_atoms": {"50 K": 3.8, "100 K": 12.5, "200 K": 26.4, "298 K": 35.6, "600 K": 52.6, "1000 K": 65.2}, "isochoric_heat_capacity_J_per_K_mol_atoms": {"50 K": 8.1, "100 K": 16.9, "200 K": 22.4, "298 K": 23.7, "600 K": 24.6, "1000 K": 24.8}, "isochoric_specific_heat_at_298_K_J_per_g_K": 0.348, "mean_on_site_force_constant_N_per_m": {"Ba": 90, "Sr": 77, "S": 74}, "rms_displacement_along_one_axis_at_298_K_Å": {"Ba": 0.093, "Sr": 0.095, "S": 0.098}, "rms_displacement_along_one_axis_at_0_K_Å": {"Ba": 0.038, "Sr": 0.043, "S": 0.055}, "rms_displacement_by_axis_at_298_K_Å": {"Ba": {"a": 0.095, "b": 0.089, "c": 0.095}, "Sr": {"a": 0.094, "b": 0.099, "c": 0.093}, "S": {"a": 0.097, "b": 0.099, "c": 0.097}}}, "structure": {"cell": {"a": 4.332, "b": 6.165, "c": 13.056}, "sites": [["Ba", "2a", 0, 0, 0], ["Sr", "4i", 0, 0, 0.3335], ["S", "2d", 0.5, 0, 0.5], ["S", "4j", 0.5, 0, 0.1751]], "relaxed_in": "r²SCAN+rVV10", "starting_structure": "a calculated one from the Alexandria database"}, "ground_state": {"method": "r²SCAN+rVV10", "program": "dft", "energy_above_hull_meV_per_atom": 19, "magnetic_order": "none"}, "notes_on_the_results": {"notes": ["The zone's boundary is listed only where a wave doubles the cell. The softest mode there has 66% of its kinetic energy on Ba, 20% on Sr and 14% on S, and moves the atoms mostly along b. Ba moves furthest.", "The spectrum has no gap wider than 6 cm⁻¹.", "The remaining notes are on the crystal's structure and ground state.", "Another structure of this formula, one from OQMD in space group P-3m1, lies 7 meV per atom below the crystal."]}, "run_times": {"this_property": ["r²SCAN+rVV10 single point, 9 runs (6 atoms, 128 k-points): 7 to 11 s each on 4 vCPUs (AMD EPYC), summing to 85 s.", "r²SCAN+rVV10 single point, 54 runs: from 4 s (12 atoms, 64 k-points) to 26 s (24 atoms, 32 k-points) on 16 vCPUs, summing to 11 min.", "r²SCAN DFPT permittivity and Born charges with their ground state (6 atoms, 96 k-points, further k-points of its own for the field's response): 9 s on 16 vCPUs (AMD EPYC).", "phonopy, phonon spectrum and thermal properties from given force constants (6 atoms): 3 s on 4 vCPUs (AMD EPYC).", "phonopy, phonon density of states from given force constants (6 atoms): 2 s on 4 vCPUs (AMD EPYC).", "phonopy, phonon dispersion from given force constants (6 atoms): 1 s on 4 vCPUs (Intel Xeon).", "Together these used 3.0 vCPU-hours."]}}